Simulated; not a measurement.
{"formula": "Ga2Te3", "space_group": "I4_1md", "property": "electronic permittivity and Born charges", "method": {"name": "HSE06 perturbation theory, with the ions held, on the structure from r²SCAN+rVV10", "program": "dft", "known_error": "In our tests of HSE06 on 19 crystals without moments, the electronic permittivity was typically 2% from the measured one, and at worst 35% too low."}, "notes": ["The indices and the reflectance, at normal incidence, hold well below the gap and above the vibrations, and the polarisability is by Clausius and Mossotti's relation. A single permittivity is a mean over directions, and the single index and the reflectance follow from the mean electronic permittivity. The principal indices are listed lowest first, and the birefringence is their spread.", "Tensors have x along a and y in the plane of a and b, and a Born tensor is that of the atom at its site's listed position, with a row for each direction of the field. An element's sites are numbered in the structure's order.", "The structure's stability wasn't tested in HSE06.", "The values leave out spin–orbit coupling.", "The remaining notes are on the crystal's structure and ground state.", "The gap in r²SCAN+rVV10 is typically 20 to 30% too narrow, by our tests.", "With spin–orbit coupling a gap in r²SCAN+rVV10 is usually too narrow, so it needn't be nearer the real one than the gap without."], "caution": "Some of these results are doubtful; see the notes after them.", "structure": {"cell": {"a": 7.691, "c": 11.708}, "sites": [["Ga", "8b", 0, 0.2319, 0], ["Te", "4a", 0, 0, 0.6173], ["Te", "8b", 0, 0.2449, 0.2236]], "relaxed_in": "r²SCAN+rVV10", "starting_structure": "a calculated one from the Alexandria database"}, "values": {"electronic_permittivity": 6.93, "refractive_index": 2.63, "principal_refractive_indices": [2.565, 2.665, 2.665], "birefringence": 0.101, "reflectance_below_the_gap": 0.202, "electronic_polarisability_Å3_per_formula_unit": 27.4, "electronic_permittivity_tensor": [[7.1, 0, 0], [0, 7.1, 0], [0, 0, 6.58]], "born_charges_e": [{"site": "Ga", "mean": 2.29, "tensor": [[1.44, 0, 0], [0, 3.31, 0.19], [0, 0.74, 2.14]]}, {"site": "Te1", "mean": -1.41, "tensor": [[-2.53, 0, 0], [0, -0.63, 0], [0, 0, -1.08]]}, {"site": "Te2", "mean": -1.59, "tensor": [[-1.79, 0, 0], [0, -1.38, -0.61], [0, -0.57, -1.59]]}]}, "ground_state": {"method": "r²SCAN+rVV10", "program": "dft", "energy_above_hull_meV_per_atom": 32, "magnetic_order": "none"}, "notes_on_the_results": {"notes": ["The DFT code puts the error of ε∞ from its k-points at 0.11, or 1.6% of its mean, which is within the 5% that we allow.", "Where the gap without exact exchange is narrow or closed, as it is here, HSE06's electronic permittivity can be far off.", "The remaining notes are on the crystal's structure and ground state.", "The crystal lies 32 meV per atom above another structure of this formula, one from the Materials Project in space group Cc."]}, "run_times": {"this_property": ["HSE06 single point (10 atoms, 3×3×3 k-mesh): 20 s on 16 vCPUs (AMD EPYC).", "HSE06 DFPT permittivity and Born charges with their ground state (10 atoms, 3×3×3 k-mesh, 6×6×6 k-mesh for the field's response in a reduced basis, 2×2×2 k-mesh for the exact exchange in that response): 15 min on 32 vCPUs (AMD EPYC).", "Together these used 8.0 vCPU-hours."]}}